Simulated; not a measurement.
{"series": "The cleavage of B2 NiAl", "what_changes": "the plane", "about": "These values are gathered from the members' own records, and the series may have further members that aren't given here. A pair of members is compared in the methods that have both. The methods disagree on it if two put it in opposite orders, each by more than any stated margin, and it's otherwise too close to tell if one is within that margin. Signs are counted likewise. A percentage is null where the mean size is within the margin. Agreement between methods doesn't show that they're right.", "quantities": [{"quantity": "the lowest relaxed work of separation, in J/m²", "methods_and_checks": ["The work of separation is the energy to part the crystal at a cut, per unit area, and so is the sum of the two new faces' energies. The rigid one moves the two sides apart with no atom relaxed, and the traction is its slope with the opening. r²SCAN relaxed a member in VASP 6.6.1 (a patched build), and any other functional is a single point on its structures, strained to its own lattice but for HSE06 and r²SCAN+rVV10. The main method missed its check against published measurements, most of them taken from abstracts or at second hand: Griffith's toughness was off by 64% (1.3 MPa√m) at the median of 12 measured planes of metallic crystals, and too low in 9, as plastic flow adds to the real one, and the order was right in 60% of the pairs whose measurements differ by over 30%. The plane of lowest toughness was one that is seen to cleave most readily in 36 of 47 crystals."], "members": [{"member": "(1 0 0)", "note": "From either of two starts, a single point for PBEsol's value kept under half the moments of the state that it repeats, so it may be another magnetic state's. From either of two starts, a single point for RPBE's value kept under half the moments of the state that it repeats, so it may be another magnetic state's. r²SCAN gave the host's atoms at the faces moments of up to 0.46 μB, though the crystal isn't a magnet. It tends to overstate metals' magnetism.", "r2SCAN": 5.04, "PBEsol": 5.12, "RPBE": 4.15, "r2SCAN+rVV10": 5.55}, {"member": "(1 1 0)", "r2SCAN": 3.57, "PBEsol": 3.63, "RPBE": 2.88, "r2SCAN+rVV10": 4.05}, {"member": "(1 1 1)", "r2SCAN": 4.27, "PBEsol": 4.33, "RPBE": 3.47, "r2SCAN+rVV10": 4.77}, {"member": "(2 1 0)", "note": "From either of two starts, a single point for PBEsol's value kept under half the moments of the state that it repeats, so it may be another magnetic state's. From either of two starts, a single point for RPBE's value kept under half the moments of the state that it repeats, so it may be another magnetic state's. r²SCAN gave the host's atoms at the faces moments of up to 0.35 μB, though the crystal isn't a magnet. It tends to overstate metals' magnetism.", "r2SCAN": 4.49, "PBEsol": 4.54, "RPBE": 3.64, "r2SCAN+rVV10": 4.99}, {"member": "(2 1 1)", "r2SCAN": 4.16, "PBEsol": 4.22, "RPBE": 3.36, "r2SCAN+rVV10": 4.66}, {"member": "(3 1 0)", "note": "No wider cell was searched. From either of two starts, a single point for PBEsol's value kept under half the moments of the state that it repeats, so it may be another magnetic state's. From either of two starts, a single point for RPBE's value kept under half the moments of the state that it repeats, so it may be another magnetic state's. r²SCAN gave the host's atoms at the faces moments of up to 0.3 μB, though the crystal isn't a magnet. It tends to overstate metals' magnetism.", "r2SCAN": 4.74, "PBEsol": 4.78, "RPBE": 3.85, "r2SCAN+rVV10": 5.23}, {"member": "(3 1 1)", "note": "No wider cell was searched.", "r2SCAN": 4.71, "PBEsol": 4.75, "RPBE": 3.82, "r2SCAN+rVV10": 5.21}], "agreement": {"margin": 0.03, "all methods": {"on_each_member's_sign": {"agree": 7, "disagree": 0}, "on_each_pair's_order": {"agree": 20, "disagree": 0, "too_close_to_tell": 1}}, "PBEsol against r2SCAN": {"on_each_member's_sign": {"agree": 7, "disagree": 0}, "on_each_pair's_order": {"agree": 20, "disagree": 0, "too_close_to_tell": 1}, "mean_difference": 0.0557, "mean_absolute_difference_as_percent_of_the_mean_size": 1.3, "mean_absolute_difference_in_changes_between_members_as_percent_of_their_mean_size": 2.8}, "RPBE against r2SCAN": {"on_each_member's_sign": {"agree": 7, "disagree": 0}, "on_each_pair's_order": {"agree": 20, "disagree": 0, "too_close_to_tell": 1}, "mean_difference": -0.83, "mean_absolute_difference_as_percent_of_the_mean_size": 18.8, "mean_absolute_difference_in_changes_between_members_as_percent_of_their_mean_size": 14.5}, "r2SCAN+rVV10 against r2SCAN": {"on_each_member's_sign": {"agree": 7, "disagree": 0}, "on_each_pair's_order": {"agree": 20, "disagree": 0, "too_close_to_tell": 1}, "mean_difference": 0.497, "mean_absolute_difference_as_percent_of_the_mean_size": 11.2, "mean_absolute_difference_in_changes_between_members_as_percent_of_their_mean_size": 1.8}}}, {"quantity": "the rigid work of separation, in J/m²", "methods_and_checks": ["The work of separation is the energy to part the crystal at a cut, per unit area, and so is the sum of the two new faces' energies. The rigid one moves the two sides apart with no atom relaxed, and the traction is its slope with the opening. r²SCAN relaxed a member in VASP 6.6.1 (a patched build), and any other functional is a single point on its structures, strained to its own lattice but for HSE06 and r²SCAN+rVV10. The main method missed its check against published measurements, most of them taken from abstracts or at second hand: Griffith's toughness was off by 64% (1.3 MPa√m) at the median of 12 measured planes of metallic crystals, and too low in 9, as plastic flow adds to the real one, and the order was right in 60% of the pairs whose measurements differ by over 30%. The plane of lowest toughness was one that is seen to cleave most readily in 36 of 47 crystals."], "members": [{"member": "(1 0 0)", "note": "From either of two starts, a single point for PBEsol's value kept under half the moments of the state that it repeats, so it may be another magnetic state's. From either of two starts, a single point for RPBE's value kept under half the moments of the state that it repeats, so it may be another magnetic state's. r²SCAN gave the host's atoms at the faces moments of up to 0.46 μB, though the crystal isn't a magnet. It tends to overstate metals' magnetism.", "r2SCAN": 5.36, "PBEsol": 5.41, "RPBE": 4.42, "r2SCAN+rVV10": 5.85}, {"member": "(1 1 0)", "r2SCAN": 3.74, "PBEsol": 3.8, "RPBE": 2.99, "r2SCAN+rVV10": 4.23}, {"member": "(1 1 1)", "r2SCAN": 4.84, "PBEsol": 4.89, "RPBE": 3.94, "r2SCAN+rVV10": 5.34}, {"member": "(2 1 0)", "note": "From either of two starts, a single point for PBEsol's value kept under half the moments of the state that it repeats, so it may be another magnetic state's. From either of two starts, a single point for RPBE's value kept under half the moments of the state that it repeats, so it may be another magnetic state's. r²SCAN gave the host's atoms at the faces moments of up to 0.35 μB, though the crystal isn't a magnet. It tends to overstate metals' magnetism.", "r2SCAN": 4.71, "PBEsol": 4.76, "RPBE": 3.82, "r2SCAN+rVV10": 5.22}, {"member": "(2 1 1)", "r2SCAN": 4.64, "PBEsol": 4.68, "RPBE": 3.74, "r2SCAN+rVV10": 5.14}, {"member": "(3 1 0)", "note": "No wider cell was searched. From either of two starts, a single point for PBEsol's value kept under half the moments of the state that it repeats, so it may be another magnetic state's. From either of two starts, a single point for RPBE's value kept under half the moments of the state that it repeats, so it may be another magnetic state's. r²SCAN gave the host's atoms at the faces moments of up to 0.3 μB, though the crystal isn't a magnet. It tends to overstate metals' magnetism.", "r2SCAN": 4.99, "PBEsol": 5.03, "RPBE": 4.05, "r2SCAN+rVV10": 5.49}, {"member": "(3 1 1)", "note": "No wider cell was searched.", "r2SCAN": 4.98, "PBEsol": 5.01, "RPBE": 4.03, "r2SCAN+rVV10": 5.48}], "agreement": {"margin": 0.03, "all methods": {"on_each_member's_sign": {"agree": 7, "disagree": 0}, "on_each_pair's_order": {"agree": 20, "disagree": 0, "too_close_to_tell": 1}}, "PBEsol against r2SCAN": {"on_each_member's_sign": {"agree": 7, "disagree": 0}, "on_each_pair's_order": {"agree": 20, "disagree": 0, "too_close_to_tell": 1}, "mean_difference": 0.0457, "mean_absolute_difference_as_percent_of_the_mean_size": 1.0, "mean_absolute_difference_in_changes_between_members_as_percent_of_their_mean_size": 2.1}, "RPBE against r2SCAN": {"on_each_member's_sign": {"agree": 7, "disagree": 0}, "on_each_pair's_order": {"agree": 20, "disagree": 0, "too_close_to_tell": 1}, "mean_difference": -0.896, "mean_absolute_difference_as_percent_of_the_mean_size": 18.9, "mean_absolute_difference_in_changes_between_members_as_percent_of_their_mean_size": 12.7}, "r2SCAN+rVV10 against r2SCAN": {"on_each_member's_sign": {"agree": 7, "disagree": 0}, "on_each_pair's_order": {"agree": 20, "disagree": 0, "too_close_to_tell": 1}, "mean_difference": 0.499, "mean_absolute_difference_as_percent_of_the_mean_size": 10.5, "mean_absolute_difference_in_changes_between_members_as_percent_of_their_mean_size": 1.4}}}, {"quantity": "the peak of the rigid traction, in GPa", "methods_and_checks": ["The work of separation is the energy to part the crystal at a cut, per unit area, and so is the sum of the two new faces' energies. The rigid one moves the two sides apart with no atom relaxed, and the traction is its slope with the opening. r²SCAN relaxed a member in VASP 6.6.1 (a patched build), and any other functional is a single point on its structures, strained to its own lattice but for HSE06 and r²SCAN+rVV10. The main method missed its check against published measurements, most of them taken from abstracts or at second hand: Griffith's toughness was off by 64% (1.3 MPa√m) at the median of 12 measured planes of metallic crystals, and too low in 9, as plastic flow adds to the real one, and the order was right in 60% of the pairs whose measurements differ by over 30%. The plane of lowest toughness was one that is seen to cleave most readily in 36 of 47 crystals."], "members": [{"member": "(1 0 0)", "note": "From either of two starts, a single point for PBEsol's value kept under half the moments of the state that it repeats, so it may be another magnetic state's. From either of two starts, a single point for RPBE's value kept under half the moments of the state that it repeats, so it may be another magnetic state's. r²SCAN gave the host's atoms at the faces moments of up to 0.46 μB, though the crystal isn't a magnet. It tends to overstate metals' magnetism.", "r2SCAN": 29.8, "PBEsol": 28.6, "RPBE": 24.2, "r2SCAN+rVV10": 30.8}, {"member": "(1 1 0)", "r2SCAN": 27.9, "PBEsol": 26.8, "RPBE": 22.7, "r2SCAN+rVV10": 29.2}, {"member": "(1 1 1)", "r2SCAN": 29.6, "PBEsol": 27.9, "RPBE": 23.7, "r2SCAN+rVV10": 30.6}, {"member": "(2 1 0)", "note": "From either of two starts, a single point for PBEsol's value kept under half the moments of the state that it repeats, so it may be another magnetic state's. From either of two starts, a single point for RPBE's value kept under half the moments of the state that it repeats, so it may be another magnetic state's. r²SCAN gave the host's atoms at the faces moments of up to 0.35 μB, though the crystal isn't a magnet. It tends to overstate metals' magnetism.", "r2SCAN": 28.2, "PBEsol": 26.9, "RPBE": 22.8, "r2SCAN+rVV10": 28.9}, {"member": "(2 1 1)", "r2SCAN": 28.9, "PBEsol": 27.6, "RPBE": 23.3, "r2SCAN+rVV10": 29.9}, {"member": "(3 1 0)", "note": "No wider cell was searched. From either of two starts, a single point for PBEsol's value kept under half the moments of the state that it repeats, so it may be another magnetic state's. From either of two starts, a single point for RPBE's value kept under half the moments of the state that it repeats, so it may be another magnetic state's. r²SCAN gave the host's atoms at the faces moments of up to 0.3 μB, though the crystal isn't a magnet. It tends to overstate metals' magnetism.", "r2SCAN": 28.5, "PBEsol": 27.3, "RPBE": 23.3, "r2SCAN+rVV10": 29.6}, {"member": "(3 1 1)", "note": "No wider cell was searched.", "r2SCAN": 29.0, "PBEsol": 27.4, "RPBE": 23.3, "r2SCAN+rVV10": 29.7}], "agreement": {"margin": 0.3, "all methods": {"on_each_member's_sign": {"agree": 7, "disagree": 0}, "on_each_pair's_order": {"agree": 14, "disagree": 0, "too_close_to_tell": 7}}, "PBEsol against r2SCAN": {"on_each_member's_sign": {"agree": 7, "disagree": 0}, "on_each_pair's_order": {"agree": 14, "disagree": 0, "too_close_to_tell": 7}, "mean_difference": -1.34, "mean_absolute_difference_as_percent_of_the_mean_size": 4.7, "mean_absolute_difference_in_changes_between_members_as_percent_of_their_mean_size": 30.0}, "RPBE against r2SCAN": {"on_each_member's_sign": {"agree": 7, "disagree": 0}, "on_each_pair's_order": {"agree": 15, "disagree": 0, "too_close_to_tell": 6}, "mean_difference": -5.51, "mean_absolute_difference_as_percent_of_the_mean_size": 19.1, "mean_absolute_difference_in_changes_between_members_as_percent_of_their_mean_size": 36.7}, "r2SCAN+rVV10 against r2SCAN": {"on_each_member's_sign": {"agree": 7, "disagree": 0}, "on_each_pair's_order": {"agree": 15, "disagree": 0, "too_close_to_tell": 6}, "mean_difference": 0.971, "mean_absolute_difference_as_percent_of_the_mean_size": 3.4, "mean_absolute_difference_in_changes_between_members_as_percent_of_their_mean_size": 28.9}}}, {"quantity": "Griffith's toughness at its least, in MPa√m", "methods_and_checks": ["The work of separation is the energy to part the crystal at a cut, per unit area, and so is the sum of the two new faces' energies. The rigid one moves the two sides apart with no atom relaxed, and the traction is its slope with the opening. r²SCAN relaxed a member in VASP 6.6.1 (a patched build), and any other functional is a single point on its structures, strained to its own lattice but for HSE06 and r²SCAN+rVV10. The main method missed its check against published measurements, most of them taken from abstracts or at second hand: Griffith's toughness was off by 64% (1.3 MPa√m) at the median of 12 measured planes of metallic crystals, and too low in 9, as plastic flow adds to the real one, and the order was right in 60% of the pairs whose measurements differ by over 30%. The plane of lowest toughness was one that is seen to cleave most readily in 36 of 47 crystals."], "members": [{"member": "(1 0 0)", "note": "From either of two starts, a single point for PBEsol's value kept under half the moments of the state that it repeats, so it may be another magnetic state's. From either of two starts, a single point for RPBE's value kept under half the moments of the state that it repeats, so it may be another magnetic state's. r²SCAN gave the host's atoms at the faces moments of up to 0.46 μB, though the crystal isn't a magnet. It tends to overstate metals' magnetism.", "r2SCAN": 1.03}, {"member": "(1 1 0)", "r2SCAN": 0.86}, {"member": "(1 1 1)", "r2SCAN": 1.02}, {"member": "(2 1 0)", "note": "From either of two starts, a single point for PBEsol's value kept under half the moments of the state that it repeats, so it may be another magnetic state's. From either of two starts, a single point for RPBE's value kept under half the moments of the state that it repeats, so it may be another magnetic state's. r²SCAN gave the host's atoms at the faces moments of up to 0.35 μB, though the crystal isn't a magnet. It tends to overstate metals' magnetism.", "r2SCAN": 0.97}, {"member": "(2 1 1)", "r2SCAN": 0.97}, {"member": "(3 1 0)", "note": "No wider cell was searched. From either of two starts, a single point for PBEsol's value kept under half the moments of the state that it repeats, so it may be another magnetic state's. From either of two starts, a single point for RPBE's value kept under half the moments of the state that it repeats, so it may be another magnetic state's. r²SCAN gave the host's atoms at the faces moments of up to 0.3 μB, though the crystal isn't a magnet. It tends to overstate metals' magnetism.", "r2SCAN": 0.99}, {"member": "(3 1 1)", "note": "No wider cell was searched.", "r2SCAN": 1.02}]}]}